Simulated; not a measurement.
{"formula": "ZnF2", "space_group": "P4_2/mnm", "property": "the optical frequencies, with the atoms that move in each", "method": {"name": "lattice dynamics at Γ, starting from the crystal as relaxed in r²SCAN", "program": "our DFT code", "run_in": "r²SCAN", "as_run": ["Our DFT code calculated the vibrations at Γ by perturbation theory in r²SCAN, for the relaxed crystal."], "in_general": "The harmonic frequencies at the zone centre of the primitive cell are calculated in the ground state's own method and magnetic order, for a metal or an insulator. They leave out the longitudinal shift, anharmonicity and the rest of the zone, so they can't show that a crystal is stable. Against 15 or more crystals' measurements, r²SCAN's and HSE06's highest frequency was typically 2 or 3% off, more if soft. Our DFT code gives the force constants, or VASP the forces on displaced atoms, from which our own scripts take them. The scripts impose the crystal's symmetry and the acoustic sum rule, and find the modes."}, "notes": ["Our DFT code calculated the vibrations at Γ by perturbation theory in r²SCAN, for the relaxed crystal."], "values": {"lowest_optical_vibration_at_Γ_in_cm⁻¹": 59, "highest_vibration_at_Γ_without_the_longitudinal_shift_in_cm⁻¹": 521}, "structure": {"cell": {"a": 4.704, "c": 3.126}, "sites": [["Zn", "2a", 0, 0, 0], ["F", "4f", 0.3032, 0.3032, 0]], "relaxed_in": "r²SCAN", "starting_structure": "a measured one from the Crystallography Open Database"}, "notes_on_the_results": {"notes": ["Optical vibrations at Γ in cm⁻¹, each with the element that has the largest share of its kinetic energy: 59 (100% F), 119 (84% Zn), 168 (×2, 73% F), 246 (×2, 98% Zn), 248 (×2, 100% F), 251 (100% F), 297 (63% F), 343 (100% F), 360 (84% F), 388 (×2, 88% F), 521 (100% F). In a polar crystal these are the transverse frequencies.", "Each element's frequency in cm⁻¹, if one of its atoms moved in every primitive cell, all in step, with the other atoms held, as a root mean square over sites and directions: Zn 198 and F 296. That leaves out the forces between an atom and its own copies, the nearest 3.1 Å away, so an atom that moved alone could be far faster. The root mean square of all the frequencies at Γ, with the three acoustic ones as zero, is 268 cm⁻¹."]}, "run_times": {"this_calculation": ["Our DFT code, r²SCAN DFPT Γ-point phonons with their ground state (6 atoms, 128 k-points): 22 s on 4 vCPUs (Intel Xeon)."]}}